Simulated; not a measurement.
{"formula": "Cs2LiNbSe4", "space_group": "Fddd", "property": "band gap", "method": {"name": "HSE06, without phonons or spin–orbit coupling, but for the values that name the coupling", "program": "dft", "known_error": "In our tests on 150 semiconductors to which it gave 1 to 4 eV, HSE06 missed the measured gap by 0.3 eV on average, and was up to about 1 eV too narrow in ionic ones."}, "structure": {"origin_choice": 2, "cell": {"a": 6.191, "b": 14.155, "c": 25.219}, "sites": [["Cs", "16g", 0.125, 0.125, 0.4466], ["Li", "8a", 0.125, 0.125, 0.125], ["Nb", "8b", 0.125, 0.125, 0.625], ["Se", "32h", 0.1049, 0.2783, 0.9292]], "relaxed_in": "r²SCAN+rVV10", "starting_structure": "a calculated one from the Open Quantum Materials Database"}, "values": {"band_gap_eV": 2.69, "gap_type": "direct", "valence_top_at": "Γ", "conduction_bottom_at": "Γ", "least_direct_gap_eV": 2.69, "band_gap_with_spin_orbit_eV": 2.68}, "ground_state": {"method": "r²SCAN+rVV10", "program": "dft", "energy_above_hull_meV_per_atom": 0, "band_gap_eV": 2.14, "magnetic_order": "none"}, "notes_on_the_results": {"notes": ["The gap with spin–orbit coupling is HSE06's, less the 0.01 eV that the coupling takes from the gap in r²SCAN on this structure."]}, "run_times": {"this_property": ["HSE06 single point with band energies (16 atoms, 24 k-points, bands at 1 k-point): 30 s on 32 vCPUs (Intel Xeon).", "r²SCAN single point, 2 runs (16 atoms): 10 s (20 k-points) and 19 s (80 k-points) on 4 vCPUs (Intel Xeon).", "r²SCAN single point with band energies (16 atoms, 20 k-points, bands at 45 k-points): 22 s on 16 vCPUs (Intel Xeon).", "r²SCAN single point with band energies (16 atoms, 20 k-points, bands at 4 k-points): 12 s on 4 vCPUs (Intel Xeon).", "r²SCAN+SOC single point with band energies (16 atoms, 20 k-points, with a search for the band edges over many further k-points): 39 s on 16 vCPUs (Intel Xeon).", "Together these used 35 vCPU-minutes.", "Of these, the runs added for a study of the band edges with spin–orbit coupling (methods run: r²SCAN, r²SCAN+SOC) used 19 vCPU-minutes.", "A calculation may also rest on runs that weren't added for it."]}}